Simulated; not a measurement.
{"formula": "Mg3Nb2O8", "space_group": "Cmce", "property": "point defect", "of": {"defect": "F on O's site", "site": ["O", "16g", 0.2418, 0.1162, 0.4917]}, "method": {"name": "r²SCAN supercell at one k-point, searched from several starting structures in PBEsol, corrected for its size, and set against HSE06's band edges", "program": "VASP 6.6.1, with our DFT code for the band edges and the permittivity, and pydefect 0.10.1 for the correction"}, "notes": ["A charge more negative than −1 would be unusual for this defect, and isn't counted. Its last electrons may be trapped on the host's atoms beside it. Whether a charge more negative than −1 is stable isn't known, since that turns on an energy that this method can't give.", "Only the nearest neighbours are listed, so longer bonds may be left out. In such a compound of Nb, HSE06's gap may be too wide as well as too narrow, and the levels' depths err with it. The edges' error also passes into the formation energies of charged states, and of those with a shallow or localised carrier.", "The remaining notes are on the crystal's structure and ground state.", "In a wide-gap oxide of Ti, V, Nb, Ta, Mo or W, the gap in r²SCAN is typically 0 to 15% below the measured edge of absorption, by our tests."], "caution": "Some of these results are doubtful; see the notes after them.", "values": {"host_band_gap_eV": 6.11, "stable_charges": [1, 0, -1], "further_charges_may_be_stable": true, "transition_levels": [{"charges": "+1/0", "above_valence_band_eV": 4.27, "below_conduction_band_eV": 1.84}, {"charges": "0/-1", "above_valence_band_eV": 4.75, "below_conduction_band_eV": 1.36}], "formation_energy_with_fermi_level_at_valence_band_top_eV": {"+1": -2.57, "0": 1.7, "-1": 6.45}, "formation_energy_with_fermi_level_in_mid_gap_eV": 0.49, "growth_for_these_energies": {"favours_the_defect": "most", "chemical_potentials_from_elements_at_0_K_eV": {"F": -4.66, "O": -3.84}, "in_equilibrium_with": ["the phases into which the crystal would decompose, in its place", "solid Mg₄Nb₂O₉ from the Materials Project", "solid MgNb₂O₆ from the Materials Project", "solid MgF₂ from the Materials Project", "solid MgNb₂O₄ from our own calculations"]}, "unpaired_electrons": {"+1": 0, "0": 1, "-1": 0}, "capture_of_a_carrier": {"charge_before": 0, "captures": "hole", "zero_phonon_line_eV": 4.27, "relaxation_energy_eV": 1.36, "mean_phonon_energy_meV": 64, "huang_rhys_factor": 21.4, "classical_barrier_to_nonradiative_capture_eV": 1.55, "emission_peak_if_radiative_eV": 2.91, "emission_width_at_300_K_eV": 0.76}}, "structure": {"cell": {"a": 6.124, "b": 11.861, "c": 8.574}, "sites": [["Mg", "4a", 0, 0, 0], ["Mg", "8e", 0.25, 0.1305, 0.25], ["Nb", "8f", 0, 0.1246, 0.6176], ["O", "8f", 0, 0.0012, 0.2423], ["O", "8f", 0, 0.2434, 0.2322], ["O", "16g", 0.2418, 0.1162, 0.4917]], "relaxed_in": "r²SCAN", "starting_structure": "a guess, made by putting other elements into another crystal's structure, and relaxing or resizing it with learned potentials"}, "ground_state": {"method": "r²SCAN", "program": "our DFT code", "energy_above_hull_meV_per_atom": 46, "magnetic_order": "none"}, "notes_on_the_results": {"notes": ["Charges from +1 to −3 were calculated, in a supercell of 78 atoms whose images lie 10.5 Å apart. There, at one mean-value k-point, away from Γ, VASP relaxed 21 defect structures with PBEsol, and then, with r²SCAN, the best at each charge that the defect held. A relaxation stops, often at its first step in the second functional, once it is predicted to gain under 4 meV more in the first or 8 meV in the second, and that gain is counted. One that runs out of steps may have up to 50 meV left. The size correction (after Kumagai and Oba) uses a static permittivity of 8.1 to 9.1 by axis. Of three sites it is on the one that is lowest at a charge of +1, by 0.05 and 0.29 eV in PBEsol. Its other charges were started only there, and on another site its levels may differ.", "Aligned by the mean electrostatic potential, HSE06's valence-band top lies 0.75 eV below r²SCAN's, and its conduction-band bottom 0.39 eV above r²SCAN's, whose gap is 4.97 eV with the supercell's settings. Unless it is said below, a deep level stays put while those edges move, so its depth changes by that edge's shift.", "At a charge of +1, it has 1 Nb at 1.99 Å and 2 Mg at 2.14 to 2.18 Å, where O had 1 Nb at 1.83 Å and 2 Mg at 2.09 Å. At a charge of 0, with one unpaired electron and 80% of the atoms' spin on one Nb, it has 2 Mg at 2.02 to 2.16 Å and 1 Nb at 2.12 Å, where O had 1 Nb at 1.83 Å and 2 Mg at 2.09 Å. At a charge of −1, it has 2 Mg at 1.95 Å, where O had 1 Nb at 1.83 Å and 2 Mg at 2.09 Å (of which 1 Nb is now 2.79 Å away), and lies 0.3 Å off the site. At a charge of −2, with one unpaired electron and 67% of the atoms' spin on one Nb, it has 2 Mg at 1.97 Å, where O had 1 Nb at 1.83 Å and 2 Mg at 2.09 Å (of which 1 Nb is now 2.74 Å away), and one O atom has moved 0.7 Å off its site.", "At a charge of −3 it or the atoms near it can rearrange, but the best such structure that was found misses being stable by 0.28 eV where it comes nearest: it has 2 Mg at 1.99 Å and 1 Nb at 2.57 Å, where O had 1 Nb at 1.83 Å and 2 Mg at 2.09 Å, and lies 0.3 Å off the site, and 3 O atoms have moved 0.6 to 0.7 Å off their sites.", "These energies put the crystal 46 meV per atom above its competing phases of other formulas, so it is taken as level with them, which narrows the chemical potentials' range or fixes them.", "At a charge of 0 the defect can capture a hole from the valence-band top, which frees 4.27 eV. The atoms then move, by 3.2 amu^½ Å in mass-weighted distance, and give 1.36 eV to phonons, so the emission peaks at 2.91 eV. Of that relaxation, 0.33 eV is the correction for the cell's size, mostly for the ions' polarisation beyond it. The motion and its forces are only those within the cell. By the forces that set off that motion, the phonons' mean energy is 64 meV, and so the Huang–Rhys factor is 21. That makes the band 0.69 eV wide at half its height in the cold, and 0.76 eV at 300 K. The two states' parabolas cross 1.6 eV up, which is the classical barrier to capture without light. Any error in HSE06's gap passes into these energies. Stiff modes rule the phonons' mean energy, so the Huang–Rhys factor is a lower bound. The hole is taken from its band's edge, though by this method it first traps itself in this crystal, by 0.57 eV, which would lower the zero-phonon line by as much. In our tests in GaN, this method's emission peaks were 0.15 to 0.9 eV too low.", "These numbers aren't settled, and are only for information. With the Fermi level at the valence-band top, the formation energy came out at 12.13 eV at a charge of −2 and 18.52 eV at −3. Counted from the valence-band top, the runs put the level (−1/−2) at 5.68 eV.", "F₂ and O₂ are taken as no richer than at 1000 K and 1 bar, and all else is at 0 K. With the Fermi level less than 2.57 eV above the valence-band top its energy is below zero, so it would form until it had pushed the Fermi level back."], "on_the_method": {"known_error": "Twenty donors' levels were 0.15 eV from measured ones on average, but the seven deeper than 0.1 eV were 0.4 off and the worst 1.4; formation energies were 0.5 eV off for Schottky and Frenkel pairs, nearly all in halides, and a like calculation of neutral oxygen vacancies was 0.8 eV off."}}, "run_times": {"this_property": ["Our DFT code, r²SCAN single point (26 atoms, 45 k-points): 11 s on 4 vCPUs (Intel Xeon).", "Our DFT code, HSE06 single point with band energies (26 atoms, 3×3×3 k-mesh, bands at 4 k-points): 2.0 min on 16 vCPUs (Intel Xeon).", "Our DFT code, r²SCAN single point with band energies (26 atoms, 90 k-points, bands at 4 k-points): 23 s on 4 vCPUs (Intel Xeon).", "Our DFT code, r²SCAN DFPT Γ-point phonons, permittivity and Born charges with their ground state (26 atoms, 45 k-points, further k-points of its own for the field's response): 55 s on 16 vCPUs (AMD EPYC).", "pydefect, finite-size charge corrections, 24 runs: 2 to 4 s each on 4 vCPUs, summing to 51 s.", "Its runs, timed or not, include those on the perfect crystal, and any on an element, but not those behind its hull of competing phases."]}}